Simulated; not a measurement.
{"formula": "Sr2N2Cl", "space_group": "C2/c", "property": "refractive index and optical absorption", "method": {"name": "r²SCAN by independent particles, moved to HSE06's gap, without excitons, local fields, phonons or spin–orbit coupling", "program": "dft", "known_error": "We have no test on magnets, and in our tests on 54 other crystals with direct gaps over 1.2 eV, it missed the refractive index measured below the gap by 3% on average."}, "notes": ["The onsets share the error of HSE06's gap. We have no test on such magnets, and in our tests on 44 magnetic insulators of 3d metals HSE06 missed the measured gap by 0.7 eV on average.", "The remaining notes are on the crystal's structure and ground state.", "r²SCAN can choose the wrong magnetic order, or give one to a crystal that really has none."], "caution": "Some of these results are doubtful; see the notes after them.", "structure": {"cell": {"a": 14.647, "b": 4.108, "c": 6.825, "beta": 102.7}, "sites": [["Sr", "8f", 0.1479, 0.2032, 0.1575], ["N", "8f", 0.222, 0.3587, 0.5273], ["Cl", "4e", 0, 0.7354, 0.25]], "relaxed_in": "r²SCAN", "starting_structure": "a calculated one from the Alexandria database"}, "values": {"refractive_index_at_long_wavelengths": 2.7, "electronic_permittivity": 7.63, "refractive_index_at_589_nm": 1.99, "refractive_index_at_589_nm_by_polarisation": {"along b": 2.02, "at 5° from c": 1.76, "nearly perpendicular to the bc plane": 2.18}, "birefringence_at_long_wavelengths": 1.414, "birefringence_at_589_nm": 0.423, "abbe_number": null, "onset_of_direct_absorption_at_1_per_μm_eV": 1.22, "onset_above_band_gap_eV": 0.2, "onset_of_direct_absorption_at_10_per_μm_eV": 1.27, "direct_absorption_at_589_nm_per_μm": 29, "efficiency_of_an_ideal_solar_cell_0.5_μm_thick_by_direct_absorption_percent": 26.0}, "ground_state": {"method": "r²SCAN", "program": "dft", "energy_above_hull_meV_per_atom": 15, "magnetic_order": "antiferromagnetic"}, "notes_on_the_results": {"notes": ["Every transition is moved up by 0.82 eV, which makes the least direct gap 1.22 eV, as in HSE06. The band gap in HSE06 is 1.03 eV, and without phonons nothing is absorbed between the two.", "The transition across r²SCAN's least direct gap is weak: its Kane energy 2|p|²/m is 0.09 eV, as a mean over polarisations. The first transition at that point whose mean Kane energy is 1 eV or more lies 2.68 eV higher. But absorption is strong just above that gap, so the transition across the least direct gap doesn't describe the edge.", "Some polarisation reaches 1 per μm at 1.22 eV, and at 1.55 eV all of them do, a spread of 0.33 eV. The first polarisation lies at 23° from b and the last perpendicular to the bc plane, 89° apart.", "Up to 8 eV, the mean ε₂, smoothed by 0.1 eV, has peaks of 12 at 1.6 eV and 6.5 at 4.1 eV.", "Light of 589 nm lies above the direct gap, so the index there is the real part of a complex one, which we haven't tested and which can change fast with the wavelength. The mean index doesn't rise from 656 nm to 486, where it is 2.35 and 1.52, so it has no Abbe number.", "The mean indices, the absorption, its onsets and the efficiency are from n and k averaged over the three principal polarisations, whose permittivities are the eigenvalues of the complex tensor. The electronic permittivity is the mean of those eigenvalues in the static limit, and so needn't be the mean index squared. At 589 nm the three polarisations have indices of 1.76, 2.02 and 2.18, and coefficients 4πk/λ of 8.1, 79 and 0.98 per μm. The onsets that are given for single polarisations are for linear ones, which needn't be these. Where the polarisations differ much, a real film or powder can be far from their mean, depending on its grains' size and orientation. Strong transitions at lower photon energies push at least one polarisation's ε₁ near or below zero there. Local fields and those transitions' lifetimes would move and weaken that resonance, so the values at this wavelength are only rough.", "Sunlight (AM1.5G) offers 46.9 mA/cm² above the band gap of 1.03 eV, of which a film 500 nm thick on a mirror, with no reflection at its front, absorbs 38.7 by direct transitions. With only the radiative loss of a perfect absorber with that gap, a film's efficiency would be 26.0%. That is as uncertain as the absorption near the edge.", "The shift exceeds the gap that it corrects, so the strength of the absorption near the edge is uncertain. Where that absorption is strong, the index is uncertain too, even at long wavelengths. In a magnet one shift for all transitions is crude, and those within an ion's own shell, which colour many such crystals, are missing. Its magnetic order, with its orbitals, has less symmetry than the given structure, and so adds to any difference between polarisations. Domains, or warmth, would average that part out. Local fields, which are strong in a molecule or a molecular ion, would lower the index most along its bonds, and can halve the birefringence.", "The remaining notes are on the crystal's structure and ground state.", "In its magnetic order, a distortion shifts atoms by up to 0.01 Å, which is averaged out in the structure that is given.", "In r²SCAN, a gap as narrow as this crystal's is often half the real one, or less."]}, "run_times": {"this_property": ["HSE06 single point with band energies (20 atoms, 18 k-points, bands at 9 k-points, spin-polarised): 75 s on 16 vCPUs (Intel Xeon).", "r²SCAN single point with independent-particle optics (20 atoms, 280 k-points, 140-point k-mesh for the optics, 191 bands, k·p interpolation between the k-points, spin-polarised): 7.6 min on 16 vCPUs (Intel Xeon).", "r²SCAN single point with independent-particle optics (20 atoms, 280 k-points, 1 k-point for the optics, 65 empty bands, spin-polarised): 5.7 min on 16 vCPUs (Intel Xeon).", "Together these used 3.9 vCPU-hours."]}}